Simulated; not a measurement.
{"property": "local vibrational modes of a defect", "host": "bulk 2H-WSe₂", "formula": "WSe2", "defect": "Cl on a site of Se paired with N on a site of Se", "symbol": "Cl_Se–N_Se", "charge": "0", "space_group_of_the_host": "P6_3/mmc", "series": ["Local modes of N on a site of Se paired with another defect, in bulk 2H-WSe₂", "Local modes of Cl_Se–N_Se in bulk 2H-WSe₂, by charge", "Local modes of Cl_Se–N_Se(0) across hosts"], "method": "Every value is calculated by DFT, and not measured, in the plane-wave PAW program VASP 6.6.1, and is in the meta-GGA r²SCAN unless it's under another method's name. The cell has 72 sites, on the measured lattice (Schutte et al., Journal of Solid State Chemistry, 1987, doi:10.1016/0022-4596(87)90057-0), with one mean-value k-point, a cutoff of 500 eV and the PAW files Cl_GW, N_GW_new, Se_GW and W_sv_GW. Each run began with a rough one in PBEsol. The form and spin that it starts from were the lowest at this charge in HSE06, in a search of many sites, shapes and spins in our DFT code, on an earlier build, in which this charge is stable for some Fermi levels. That leaves out states whose carrier spreads into the host's bands. Such a search misses a lower form in about 4% of cases. r²SCAN relaxed that start, and moved each light atom (N#2 and Cl#1) by ±0.02 Å along three axes. The other force constants began as the perfect supercell's in r²SCAN, with guessed springs for new bonds. Those that a local mode needs were then calculated, by further moves along it, until at least 95% of it lay along calculated moves. That analysis is by our own code. To compare methods, the screened hybrid HSE06 and the GGAs PBEsol and RPBE were each set to relax the defect in that cell, and to move it there along the highest of those modes, up to three (only the highest of a degenerate set), allowing for a small change in their shape. All keep that one lattice. Each method's own would change its values. There is no dispersion term, spin–orbit coupling, temperature or zero-point expansion of the lattice.", "lab_check": "For modes of heavier atoms, r²SCAN passed a check against 45 measured lines in semiconductors, with none in an oxide. It found no mode for one. Its harmonic values of the rest were 2.0% off on average and 9% at worst, and its changes between defects in one host were 8% off, with the right sign in 269 of the 270 that were over 3%. HSE06 was about 2% off, and PBEsol and RPBE 3 to 4% too low. Over both H and heavier atoms, 45 isotope shifts were 4.6% off. Most of the measured lines were read in abstracts, reviews and tables, and no mode in a gap of the host's bands was among them.", "known_error": "In 95 defects in oxides, nitrides and other crystals with wide gaps, a cell of about twice this size changed local modes by 0.5% on average and 2.6% at most, but for one that relaxed otherwise. A 2×2×2 k-mesh changed those of about 120 defects by 0.2% on average and 3% at most. Harder PAW files at 950 eV changed 115 defects' modes by 0.5% on average and 7% at most. Moving every atom changed three defects' by at most 0.2%. A mode near a band's edge can count as local in one cell and not in another, and one can be missed if it's weakly localised, above all in a gap, or if it lies mostly on a displaced neighbour. Under 1,000 cm⁻¹ HSE06's values, which come from its forces, are now and then rough. ", "definitions": "A local mode here lies outside the perfect crystal's phonon bands (over 1% above their top, or in a gap and 2.5% clear of them), and has at least 30% of its kinetic energy on the light atoms and their neighbours. The defect's other atoms may have modes of their own, which are given apart, and only where they were calculated and lie over 2% above the bands. The point group is that of the atoms within about 3 Å of the defect, to 0.05 Å. Modes that it makes degenerate are given as one, at their mean, since the cell's shape and its k-points can split them, and can lower the point group too. Wavenumbers are harmonic unless they're called anharmonic, and are for each element's commonest isotope. Whether a mode shows in infrared absorption or Raman scattering isn't calculated. A light atom's force constants and own wavenumbers are with every other atom held, along its three principal axes, and aren't lines of a spectrum. Its quartiles are those of the wavenumbers among which its kinetic energy along that axis is shared once all atoms move. Inside the host's bands these are rough, since they rest mostly on the perfect crystal's force constants, and are no sharp lines. A small v is a vacancy.", "structure_in_r²SCAN": {"shape": "One Cl lies on a 3-fold site of Se, with 3 W at 2.54 to 2.55 Å, 1 N at 2.75 Å and 4 Se at 3.27 to 3.28 Å. One N lies 0.76 Å from a 3-fold site of Se, with 3 W at 1.99 to 2.00 Å. Those two atoms are 2.75 Å apart.", "point_group": "C3v", "atoms_Å": {"Cl#1": "0.000 0.000 0.000", "N#2": "0.002 0.000 -2.746", "W#3": "1.534 -0.890 -1.830", "W#4": "-0.004 1.770 -1.828", "W#5": "-1.532 -0.884 -1.825"}, "largest_force_left_eV/Å": 0.004}, "electrons_in_r²SCAN": {"net_spin_μB": 0, "least_gap_within_one_spin_at_the_k_point_eV": 1.45, "energies_of_other_net_spins_above_it_unrelaxed_eV": {"2 μB": 1.37}}, "top_of_the_host's_phonon_bands_in_r²SCAN": "313 cm⁻¹, from the force constants of a perfect cell of 120 sites. Those lack the long-range field of the longest longitudinal optical waves, which may lie higher, or in a gap. Without that field a gap among the optical bands can also close, and a mode in it then isn't listed.", "local_modes": [{"r²SCAN_wavenumber_cm⁻¹": 613, "degeneracy": 2, "split_in_this_cell_into_cm⁻¹": [616, 611], "lies": "96% above the host's phonon bands", "shares_of_its_kinetic_energy": {"N#2": 0.96}, "isotopes_in_r²SCAN": [{"change": "¹⁵N in place of ¹⁴N at N#2", "wavenumber_cm⁻¹": 593, "shift_cm⁻¹": -20.0}], "by_method_cm⁻¹": {"r²SCAN": 616, "HSE06": 618, "PBEsol": 610, "RPBE": 598}, "methods'_range_as_%_of_their_mean": 3.4}, {"r²SCAN_wavenumber_cm⁻¹": 576, "degeneracy": 1, "lies": "84% above the host's phonon bands", "shares_of_its_kinetic_energy": {"N#2": 0.91, "Cl#1": 0.04}, "moves_for_a_longest_of_1": {"Cl#1": "0.00 0.00 0.14", "N#2": "-0.01 0.00 -1.00"}, "changes_of_bonds_with_those_moves": {"N#2–W#3": 0.5, "N#2–W#4": 0.49, "N#2–W#5": 0.49, "Cl#1–W#5": 0.1, "Cl#1–W#4": 0.11, "Cl#1–W#3": 0.11, "Cl#1–N#2": 1.14}, "direction_of_N#2's_move": "1° from the c axis", "isotopes_in_r²SCAN": [{"change": "¹⁵N in place of ¹⁴N at N#2", "wavenumber_cm⁻¹": 558, "shift_cm⁻¹": -17.7}, {"change": "³⁷Cl in place of ³⁵Cl at Cl#1", "wavenumber_cm⁻¹": 575, "shift_cm⁻¹": -0.7}], "by_method_cm⁻¹": {"r²SCAN": 576, "HSE06": 586, "PBEsol": 571, "RPBE": 555}, "methods'_range_as_%_of_their_mean": 5.5}, {"r²SCAN_wavenumber_cm⁻¹": 170, "degeneracy": 1, "lies": "in the gap between the host's phonon bands, from 147 to 175 cm⁻¹", "motion": "It's mostly a motion of other atoms, with under a tenth of its kinetic energy on N#2 and Cl#1.", "shares_of_its_kinetic_energy": {"W#4": 0.22, "W#3": 0.21, "W#5": 0.2, "N#2": 0.02}, "moves_for_a_longest_of_1": {"Cl#1": "-0.02 -0.03 0.20", "N#2": "0.01 0.01 1.00", "W#3": "0.76 -0.48 -0.01", "W#4": "-0.06 0.90 -0.02", "W#5": "-0.75 -0.43 -0.03"}, "changes_of_bonds_with_those_moves": {"N#2–W#3": 0.33, "N#2–W#4": 0.32, "N#2–W#5": 0.3, "Cl#1–W#5": 0.75, "Cl#1–W#4": 0.81, "Cl#1–W#3": 0.77, "Cl#1–N#2": -0.8}, "isotopes_in_r²SCAN": [{"change": "¹⁵N in place of ¹⁴N at N#2", "wavenumber_cm⁻¹": 170, "shift_cm⁻¹": -0.1}], "by_method_cm⁻¹": {"r²SCAN": 170, "HSE06": 174, "PBEsol": 166, "RPBE": 165}, "methods'_range_as_%_of_their_mean": 5.0}], "light_atoms_in_r²SCAN": [{"atom": "N#2", "neighbours_Å": {"W#3": 1.994, "W#4": 1.994, "W#5": 1.995}, "principal_axes": [{"axis": "-0.67 0.75 0.01", "force_constant_eV/Å²": 18.9, "own_wavenumber_cm⁻¹": 605, "quartiles_cm⁻¹": [620, 620, 620]}, {"axis": "0.75 0.67 -0.01", "force_constant_eV/Å²": 18.6, "own_wavenumber_cm⁻¹": 601, "quartiles_cm⁻¹": [610, 610, 610]}, {"axis": "0.01 0.00 1.00", "force_constant_eV/Å²": 15.7, "own_wavenumber_cm⁻¹": 553, "quartiles_cm⁻¹": [580, 580, 580]}]}, {"atom": "Cl#1", "neighbours_Å": {"W#5": 2.541, "W#4": 2.545, "W#3": 2.548, "N#2": 2.746}, "principal_axes": [{"axis": "0.01 0.00 1.00", "force_constant_eV/Å²": 9.89, "own_wavenumber_cm⁻¹": 277, "quartiles_cm⁻¹": [230, 280, 280]}, {"axis": "-0.47 0.88 0.01", "force_constant_eV/Å²": 5.77, "own_wavenumber_cm⁻¹": 212, "quartiles_cm⁻¹": [200, 220, 230]}, {"axis": "0.88 0.47 -0.01", "force_constant_eV/Å²": 5.76, "own_wavenumber_cm⁻¹": 212, "quartiles_cm⁻¹": [200, 220, 230]}]}], "bonds_by_method_Å": {"mean from N#2 to W#3, W#4 and W#5": {"r²SCAN": 1.995, "HSE06": 1.988, "PBEsol": 1.994, "RPBE": 2.008}, "mean from Cl#1 to W#5, W#4 and W#3": {"r²SCAN": 2.545, "HSE06": 2.525, "PBEsol": 2.528, "RPBE": 2.554}}, "host_crystal": {"primitive_cell_Å": ["3.2820 0.0000 0.0000", "-1.6410 2.8423 0.0000", "0.0000 0.0000 12.9600"], "supercell_matrices": {"72 sites": [[-2, 2, 0], [-4, -2, 0], [1, 0, 1]]}}, "run_times": ["r²SCAN relaxation, force constants and local modes, in VASP, in the small cell (72 atoms): 2,463 s on 32 vCPUs (AMD EPYC).", "HSE06 relaxation and displacements, in VASP, in the small cell (72 atoms): 6,351 s on 32 vCPUs (AMD EPYC).", "PBEsol relaxation and displacements, in VASP, in the small cell (72 atoms): 620 s on 16 vCPUs (Intel Xeon).", "RPBE relaxation and displacements, in VASP, in the small cell (72 atoms): 658 s on 16 vCPUs (AMD EPYC).", "r²SCAN single point at another spin, in VASP, in the small cell (72 atoms): 155 s on 32 vCPUs (AMD EPYC)."]}